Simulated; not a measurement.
{"formula": "Bi2ZnTiO6", "space_group": "Cm", "property": "Seebeck coefficient against doping and temperature", "of": {"carriers": "electrons"}, "method": {"name": "Boltzmann equation at a constant relaxation time, on r²SCAN's bands with spin–orbit coupling and without rVV10", "program": "Our DFT code and BoltzTraP2 26.3.1", "known_error": "In our only tests with gaps over 1 eV in r²SCAN, on three oxides and TiCoSb, whose gaps reach 2.2 eV, it fell short of all 14 measured coefficients, typically by a third. Our checks add no k-points between the lines that a note describes, so a value can occasionally be off by several times what they show, above all where many bands cross near an edge, as in a supercell."}, "notes": ["Each mass is that of one parabolic band with as many electrons and the same conductivity or Seebeck coefficient.", "The values without an axis are for grains of all orientations side by side. In so low a symmetry the axes are the conductivity's principal ones, which are found anew at each doping and temperature.", "While one sign of carrier conducts, the coefficient depends on how the relaxation time changes with energy, and not on its length. The second set of values has scattering in proportion to the density of states, which in doped crystals missed measurements by more, nearly always falling short, and sometimes had the wrong sign.", "Doping only moves the Fermi level in the static crystal's bands, which is crude at 10²¹ per cm³. Phonon drag and polarons are left out, and whether the crystal can be so doped or so heated isn't calculated.", "The remaining notes are on the crystal's structure and ground state.", "The gap in r²SCAN+rVV10 is typically 20 to 30% too narrow, by our tests.", "With spin–orbit coupling a gap in r²SCAN+rVV10 is usually too narrow, so it needn't be nearer the real one than the gap without."], "values": {"net_doping_per_cm3": [1e+18, 1e+19, 1e+20, 1e+21], "seebeck_coefficient_microvolt_per_K": {"300 K": [-413, -219, -67, -48], "600 K": [-497, -300, -125, -81], "900 K": [-562, -365, -187, -109]}, "seebeck_coefficient_with_scattering_by_density_of_states_microvolt_per_K": {"300 K": [-381, -186, -38, 76], "600 K": [-450, -254, -74, 65], "900 K": [-496, -299, -111, 38]}, "seebeck_coefficient_by_axis_microvolt_per_K": {"best conducting": {"300 K": [-401, -208, -71, -58], "600 K": [-507, -310, -136, -100], "900 K": [-580, -384, -207, -129]}, "second": {"300 K": [-422, -227, -66, -59], "600 K": [-486, -290, -118, -92], "900 K": [-542, -346, -168, -122]}, "third": {"300 K": [-419, -224, -64, -2], "600 K": [-498, -300, -119, -15], "900 K": [-560, -363, -179, -37]}}, "conductivity_over_relaxation_time_1e18_per_ohm_m_s": {"300 K": [0.047, 0.48, 4.9, 23], "600 K": [0.048, 0.48, 4.6, 22], "900 K": [0.042, 0.42, 3.9, 21]}, "conductivity_over_relaxation_time_by_axis_1e18_per_ohm_m_s": {"best conducting": {"300 K": [0.054, 0.53, 5.5, 35], "600 K": [0.051, 0.52, 5.2, 34], "900 K": [0.048, 0.48, 4.6, 31]}, "second": {"300 K": [0.047, 0.49, 5.0, 20], "600 K": [0.05, 0.5, 4.6, 20], "900 K": [0.042, 0.41, 3.7, 19]}, "third": {"300 K": [0.04, 0.41, 4.4, 13], "600 K": [0.042, 0.42, 4.0, 13], "900 K": [0.037, 0.37, 3.3, 12]}}, "undoped_seebeck_coefficient_microvolt_per_K": {"900 K": -279}, "undoped_seebeck_coefficient_with_scattering_by_density_of_states_microvolt_per_K": {"900 K": -649}, "undoped_seebeck_coefficient_by_axis_microvolt_per_K": {"best conducting": {"900 K": -147}, "second": {"900 K": -58}, "third": {"900 K": -893}}, "undoped_conductivity_over_relaxation_time_1e18_per_ohm_m_s": {"900 K": 0.001}, "undoped_conductivity_over_relaxation_time_by_axis_1e18_per_ohm_m_s": {"best conducting": {"900 K": 0.0013}, "second": {"900 K": 0.0011}, "third": {"900 K": 0.00069}}, "undoped_carriers_of_each_sign_per_cm3": {"900 K": 1.7e+16}, "fermi_level_above_the_conduction_band_bottom_eV": {"300 K": [-0.06, 0.01, 0.15, 0.44], "600 K": [-0.17, -0.05, 0.13, 0.41], "900 K": [-0.31, -0.13, 0.08, 0.37]}, "conductivity_mass_in_electron_masses": {"300 K": [0.6, 0.59, 0.57, 1.2], "600 K": [0.59, 0.59, 0.61, 1.3], "900 K": [0.66, 0.67, 0.73, 1.4]}, "seebeck_mass_in_electron_masses": {"300 K": [0.53, 0.52, 0.49, 1.6], "600 K": [0.51, 0.51, 0.51, 1.4], "900 K": [0.57, 0.57, 0.61, 1.3]}, "highest_power_factor_over_relaxation_time_1e10_W_per_m_K2_s": {"300 K": 5.2, "600 K": 15, "900 K": 25}, "doping_at_that_power_factor_per_cm3": {"300 K": 1e+21, "600 K": 1e+21, "900 K": 1e+21}, "seebeck_coefficient_at_that_power_factor_microvolt_per_K": {"300 K": -48, "600 K": -81, "900 K": -109}, "with_a_coefficient_of_at_least_100_microvolt_per_K": {"highest_power_factor_over_relaxation_time_1e10_W_per_m_K2_s": {"300 K": 2.7, "600 K": 7.2}, "doping_at_that_power_factor_per_cm3": {"300 K": 3e+19, "600 K": 8e+19}, "seebeck_coefficient_at_that_power_factor_microvolt_per_K": {"300 K": -134, "600 K": -140}}, "gap_of_these_bands_eV": 1.39}, "structure": {"cell": {"a": 5.399, "b": 5.348, "c": 9.383, "beta": 90.9}, "sites": [["Bi", "2a", 0, 0, 0], ["Bi", "2a", 0.0687, 0, 0.534], ["Zn", "2a", 0.4973, 0, 0.7973], ["Ti", "2a", 0.4981, 0, 0.3105], ["O", "2a", 0.4569, 0, 0.5896], ["O", "2a", 0.4983, 0, 0.1291], ["O", "4b", 0.229, 0.2408, 0.3674], ["O", "4b", 0.2452, 0.2496, 0.8741]], "relaxed_in": "r²SCAN+rVV10", "starting_structure": "a calculated one from the Materials Project"}, "ground_state": {"method": "r²SCAN+rVV10", "program": "our DFT code", "energy_above_hull_meV_per_atom": 41, "magnetic_order": "none"}, "notes_on_the_results": {"notes": ["The bands have a gap of 1.39 eV, against a gap of 1.59 eV without spin–orbit coupling.", "Within 0.3 eV of their bottom, the conduction bands have minima at a point near k = (0.03, 0.01, −0.02) (one valley, in one spin–orbit branch). Here k is in the reciprocal axes of the conventional cell. Valleys with a barrier of under 15 meV between them count as one. Where the coupling parts the spins, a valley that is named for a point may lie beside it. Where two bands cross, the interpolation can make the crossing look like a valley.", "The sums count the calculated bands' states within 1.2 eV of the band edges, with BoltzTraP2's limit on the Fermi function's argument (fd._FD_XMAX) set to 60. For the second set, our script finds the mean squared velocity at each energy in bins of 0.005 meV, on up to eight randomly shifted k-meshes.", "BoltzTraP2 interpolated the bands from 1,392 k-points that symmetry leaves distinct, and misses further points near the edges by about 1 meV. The crystal's lattice planes lie up to 9.4 Å apart, so each k-point near a band edge was put on a line of 16 across the zone, at right angles to those planes. As a check, the sums were repeated with lines of half as many, and with a Fourier series that is smoother from one line to the next, each time with other random shifts. That changes the given tables of Seebeck coefficients and conductivities by 1% or less, with a coefficient's size taken as at least 86 μV/K and at most 500.", "The undoped values hang on the gap, and the coefficient above all on the assumption that electrons and holes have the same relaxation time. At 900 K they hold only for a perfect crystal, since a real one's defects can outnumber so few carriers. At 300 and 600 K so few carriers cross the gap that they aren't given.", "The highest power factor is sought among the dopings of 10¹⁷ to 10²¹ per cm³ that give the coefficient the carriers' own sign, and leave the Fermi level within 0.5 eV of the gap. At 300, 600 and 900 K it is still rising at one of those limits. At 300 and 600 K its coefficient is under 100 μV/K in size, so the carriers' own conduction of heat would leave a poor thermoelectric.", "The remaining notes are on the crystal's structure and ground state.", "Only estimates put some other structures of this formula higher, so one may still be lower. They rest partly on a stored DFT result in VASP's r²SCAN+rVV10, shifted by a fit to the scale of our DFT code's r²SCAN+rVV10, and partly on structures that a learned potential relaxed, and DFT didn't."]}, "run_times": {"this_property": ["Our DFT code, r²SCAN single point, 2 runs (10 atoms): 10 s (72 k-points) and 24 s (288 k-points) on 4 vCPUs (Intel Xeon).", "Our DFT code, r²SCAN single point with band energies, 2 runs (10 atoms, 72 k-points): 15 s (bands at 11 k-points) and 29 s (bands at 133 k-points) on 4 vCPUs (Intel Xeon).", "Our DFT code, r²SCAN+SOC single point with band energies, 4 runs (10 atoms, 72 k-points): from 9 s (bands at 5 k-points) to 40 s (bands at 139 k-points) on 16 vCPUs, summing to 88 s.", "Our DFT code, r²SCAN+SOC single point with band energies, 5 runs (10 atoms, 72 k-points): from 2.3 min to 6.0 min (both of those: bands at 230 k-points) on 4 vCPUs (Intel Xeon), summing to 23 min.", "BoltzTraP2, band interpolation and Boltzmann transport (10 atoms, 10 bands, 1,392 irreducible k-points): 1.9 min on 16 vCPUs (AMD EPYC).", "BoltzTraP2, band interpolation and Boltzmann transport, 2 runs (10 atoms, 10 bands): 71 s (1,392 irreducible k-points) and 83 s (720 irreducible k-points) on 4 vCPUs (AMD EPYC).", "BoltzTraP2, band interpolation and search for valleys (10 atoms, 10 bands, 246 irreducible k-points): 14 s on 4 vCPUs (AMD EPYC).", "Together these used 2.7 vCPU-hours."]}}